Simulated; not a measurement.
{"formula": "SrPdO(AsO4)", "space_group": "C2/c", "property": "a calculation that gave no result", "of": {"calculation": "the electrons' response", "settings": {"functional": "hse06"}}, "method": {"name": "the electrons' response in HSE06, for the crystal as relaxed in r²SCAN", "program": "dft"}, "notes": ["The remaining notes are on the crystal's structure and ground state.", "r²SCAN can choose the wrong magnetic order, or give one to a crystal that really has none."], "caution": "The crystal's structure or ground state is in some doubt; see the notes after the results.", "structure": {"cell": {"a": 7.273, "b": 9.362, "c": 6.825, "beta": 103.35}, "sites": [["Sr", "4e", 0, 0.3621, 0.25], ["Pd", "4a", 0, 0, 0], ["As", "4e", 0, 0.7132, 0.25], ["O", "4e", 0, 0.0867, 0.25], ["O", "8f", 0.1273, 0.3931, 0.9282], ["O", "8f", 0.1362, 0.1792, 0.636]], "relaxed_in": "r²SCAN", "starting_structure": "a calculated one from the Alexandria database"}, "ground_state": {"method": "r²SCAN", "program": "dft", "energy_above_hull_meV_per_atom": 71, "magnetic_order": "antiferromagnetic"}, "notes_on_the_results": {"notes": ["The electrons, or their response, did not reach self-consistency.", "The remaining notes are on the crystal's structure and ground state.", "In r²SCAN, a gap as narrow as this crystal's is often half the real one, or less."]}, "run_times": {"this_calculation": ["HSE06 single point (16 atoms, 45 k-points, spin-polarised): 94 s on 16 vCPUs (Intel Xeon).", "HSE06 DFPT permittivity and Born charges with their ground state, stopped by an error, 2 runs (16 atoms, 45 k-points, spin-polarised): 11 to 17 min each on 32 vCPUs (Intel Xeon).", "Together these used 15 vCPU-hours."]}}